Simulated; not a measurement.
{"formula": "Ni4B3", "space_group": "C2/c", "property": "shifts of the vibrations at Γ with pressure", "method": {"name": "harmonic modes at Γ, from force constants by perturbation theory in r²SCAN, in cells with 2% less and more volume, with the shape and atoms relaxed", "program": "The DFT code, with our own scripts for the modes and their slopes", "known_error": "In our only test on a metal, Sb, the slope was nearly twice the measured one, while in 14 insulators without moments, half of 62 measured slopes, all under 10 cm⁻¹ per GPa, were met within 0.4."}, "notes": ["A Grüneisen parameter is −d ln ν/d ln V, and a slope is that times the frequency over the bulk modulus, both at zero pressure and 0 K.", "In our tests, two codes' Grüneisen parameters differed by up to 0.15 for lines above 170 cm⁻¹, and mostly by up to 0.4 for those from 90 to 150, and none under 90 was compared. For a line near 90 cm⁻¹ that pressure softens fast, they were −5.9 and −4.4.", "In our tests on 20 non-magnetic metals in r²SCAN, 1.5 times the k-points along each axis changed the highest line's Grüneisen parameter by 3% or less in 18, and by 10 and 14% in the other two.", "The cell's angles change too, so the axes' changes needn't add up to the volume's.", "The k-points can move a metal's low modes far: in our tests a denser mesh raised one by half in one metal, and made a large imaginary one real in another."], "caution": "Some of these results are doubtful; see the notes after them.", "values": {"highest_mode_slope_cm-1_per_GPa": 6.1, "highest_mode_gruneisen_parameter": 1.98, "least_gruneisen_parameter_of_modes_from_50_cm-1": null, "modes": [{"frequency_cm-1": 109, "symmetry": "Bu", "allowed_in": "infrared", "gruneisen_parameter": 0.7, "slope_cm-1_per_GPa": 0.3, "kinetic_energy_and_motion": "Ni 91%"}, {"frequency_cm-1": 115, "symmetry": "Ag", "allowed_in": "Raman", "gruneisen_parameter": -3.2, "slope_cm-1_per_GPa": -1.6, "kinetic_energy_and_motion": "Ni 95%"}, {"frequency_cm-1": 116, "symmetry": "Au", "allowed_in": "infrared", "gruneisen_parameter": -0.1, "slope_cm-1_per_GPa": 0.0, "kinetic_energy_and_motion": "Ni 90%"}, {"frequency_cm-1": 142, "symmetry": "Bg", "allowed_in": "Raman", "gruneisen_parameter": 1.7, "slope_cm-1_per_GPa": 1.1, "kinetic_energy_and_motion": "Ni 96%"}, {"frequency_cm-1": 159, "symmetry": "Bg", "allowed_in": "Raman", "gruneisen_parameter": 0.5, "slope_cm-1_per_GPa": 0.4, "kinetic_energy_and_motion": "Ni 99%"}, {"frequency_cm-1": 161, "symmetry": "Ag", "allowed_in": "Raman", "gruneisen_parameter": 2.1, "slope_cm-1_per_GPa": 1.5, "kinetic_energy_and_motion": "Ni 97%"}, {"frequency_cm-1": 186, "symmetry": "Au", "allowed_in": "infrared", "gruneisen_parameter": 1.78, "slope_cm-1_per_GPa": 1.5, "kinetic_energy_and_motion": "Ni 98%"}, {"frequency_cm-1": 197, "symmetry": "Ag", "allowed_in": "Raman", "gruneisen_parameter": 1.71, "slope_cm-1_per_GPa": 1.5, "kinetic_energy_and_motion": "Ni 89%"}, {"frequency_cm-1": 200, "symmetry": "Bu", "allowed_in": "infrared", "gruneisen_parameter": 1.13, "slope_cm-1_per_GPa": 1.0, "kinetic_energy_and_motion": "Ni 95%"}, {"frequency_cm-1": 209, "symmetry": "Au", "allowed_in": "infrared", "gruneisen_parameter": 1.49, "slope_cm-1_per_GPa": 1.4, "kinetic_energy_and_motion": "Ni 94%"}, {"frequency_cm-1": 231, "symmetry": "Bu", "allowed_in": "infrared", "gruneisen_parameter": 1.68, "slope_cm-1_per_GPa": 1.7, "kinetic_energy_and_motion": "Ni 94%"}, {"frequency_cm-1": 232, "symmetry": "Bg", "allowed_in": "Raman", "gruneisen_parameter": 1.56, "slope_cm-1_per_GPa": 1.6, "kinetic_energy_and_motion": "Ni 97%"}, {"frequency_cm-1": 237, "symmetry": "Au", "allowed_in": "infrared", "gruneisen_parameter": 1.71, "slope_cm-1_per_GPa": 1.8, "kinetic_energy_and_motion": "Ni 96%"}, {"frequency_cm-1": 249, "symmetry": "Ag", "allowed_in": "Raman", "gruneisen_parameter": 1.19, "slope_cm-1_per_GPa": 1.3, "kinetic_energy_and_motion": "Ni 98%"}, {"frequency_cm-1": 256, "symmetry": "Au", "allowed_in": "infrared", "gruneisen_parameter": 1.17, "slope_cm-1_per_GPa": 1.3, "kinetic_energy_and_motion": "Ni 98%"}, {"frequency_cm-1": 257, "symmetry": "Bg", "allowed_in": "Raman", "gruneisen_parameter": 1.49, "slope_cm-1_per_GPa": 1.7, "kinetic_energy_and_motion": "Ni 95%"}, {"frequency_cm-1": 259, "symmetry": "Ag", "allowed_in": "Raman", "gruneisen_parameter": 1.78, "slope_cm-1_per_GPa": 2.0, "kinetic_energy_and_motion": "Ni 96%"}, {"frequency_cm-1": 276, "symmetry": "Bg", "allowed_in": "Raman", "gruneisen_parameter": 0.68, "slope_cm-1_per_GPa": 0.8, "kinetic_energy_and_motion": "Ni 99%"}, {"frequency_cm-1": 289, "symmetry": "Bu", "allowed_in": "infrared", "gruneisen_parameter": 0.62, "slope_cm-1_per_GPa": 0.8, "kinetic_energy_and_motion": "Ni 97%"}, {"frequency_cm-1": 305, "symmetry": "Bg", "allowed_in": "Raman", "gruneisen_parameter": 1.78, "slope_cm-1_per_GPa": 2.4, "kinetic_energy_and_motion": "Ni 96%"}, {"frequency_cm-1": 312, "symmetry": "Ag", "allowed_in": "Raman", "gruneisen_parameter": 1.42, "slope_cm-1_per_GPa": 2.0, "kinetic_energy_and_motion": "Ni 97%"}, {"frequency_cm-1": 368, "symmetry": "Bu", "allowed_in": "infrared", "gruneisen_parameter": null, "slope_cm-1_per_GPa": null, "kinetic_energy_and_motion": "B 85%"}, {"frequency_cm-1": 388, "symmetry": "Ag", "allowed_in": "Raman", "gruneisen_parameter": 0.41, "slope_cm-1_per_GPa": 0.7, "kinetic_energy_and_motion": "B 86%"}, {"frequency_cm-1": 391, "symmetry": "Au", "allowed_in": "infrared", "gruneisen_parameter": 0.22, "slope_cm-1_per_GPa": 0.4, "kinetic_energy_and_motion": "B 88%"}, {"frequency_cm-1": 412, "symmetry": "Bg", "allowed_in": "Raman", "gruneisen_parameter": 0.18, "slope_cm-1_per_GPa": 0.3, "kinetic_energy_and_motion": "B 96%"}, {"frequency_cm-1": 488, "symmetry": "Bu", "allowed_in": "infrared", "gruneisen_parameter": 1.34, "slope_cm-1_per_GPa": 2.9, "kinetic_energy_and_motion": "B 92%"}, {"frequency_cm-1": 499, "symmetry": "Au", "allowed_in": "infrared", "gruneisen_parameter": 1.69, "slope_cm-1_per_GPa": 3.7, "kinetic_energy_and_motion": "B 90%"}, {"frequency_cm-1": 511, "symmetry": "Bu", "allowed_in": "infrared", "gruneisen_parameter": 0.91, "slope_cm-1_per_GPa": 2.0, "kinetic_energy_and_motion": "B 88%"}, {"frequency_cm-1": 511, "symmetry": "Bg", "allowed_in": "Raman", "gruneisen_parameter": 0.89, "slope_cm-1_per_GPa": 2.0, "kinetic_energy_and_motion": "B 94%"}, {"frequency_cm-1": 529, "symmetry": "Au", "allowed_in": "infrared", "gruneisen_parameter": 1.51, "slope_cm-1_per_GPa": 3.5, "kinetic_energy_and_motion": "B 88%"}, {"frequency_cm-1": 542, "symmetry": "Ag", "allowed_in": "Raman", "gruneisen_parameter": 1.55, "slope_cm-1_per_GPa": 3.7, "kinetic_energy_and_motion": "B 97%"}, {"frequency_cm-1": 578, "symmetry": "Bu", "allowed_in": "infrared", "gruneisen_parameter": 1.82, "slope_cm-1_per_GPa": 4.7, "kinetic_energy_and_motion": "B 92%"}, {"frequency_cm-1": 580, "symmetry": "Bg", "allowed_in": "Raman", "gruneisen_parameter": 1.85, "slope_cm-1_per_GPa": 4.8, "kinetic_energy_and_motion": "B 97%"}, {"frequency_cm-1": 594, "symmetry": "Ag", "allowed_in": "Raman", "gruneisen_parameter": 2.04, "slope_cm-1_per_GPa": 5.4, "kinetic_energy_and_motion": "B 94%; stretches B–B"}, {"frequency_cm-1": 601, "symmetry": "Bg", "allowed_in": "Raman", "gruneisen_parameter": 1.97, "slope_cm-1_per_GPa": 5.2, "kinetic_energy_and_motion": "B 97%; stretches B–B"}, {"frequency_cm-1": 618, "symmetry": "Ag", "allowed_in": "Raman", "gruneisen_parameter": 1.79, "slope_cm-1_per_GPa": 4.9, "kinetic_energy_and_motion": "B 95%"}, {"frequency_cm-1": 644, "symmetry": "Au", "allowed_in": "infrared", "gruneisen_parameter": 1.54, "slope_cm-1_per_GPa": 4.4, "kinetic_energy_and_motion": "B 99%"}, {"frequency_cm-1": 695, "symmetry": "Bu", "allowed_in": "infrared", "gruneisen_parameter": 1.9, "slope_cm-1_per_GPa": 5.8, "kinetic_energy_and_motion": "B 95%; stretches B–B"}, {"frequency_cm-1": 696, "symmetry": "Bg", "allowed_in": "Raman", "gruneisen_parameter": 1.98, "slope_cm-1_per_GPa": 6.1, "kinetic_energy_and_motion": "B 97%; stretches B–B"}], "bulk_modulus_GPa": 226, "percent_change_of_axes_for_1_percent_of_volume": {"a": 0.12, "b": 0.41, "c": 0.42}}, "structure": {"cell": {"a": 6.302, "b": 4.856, "c": 7.796, "beta": 101.69}, "sites": [["Ni", "8f", 0.0455, 0.2478, 0.4959], ["Ni", "8f", 0.207, 0.4288, 0.7914], ["B", "4e", 0, 0.919, 0.25], ["B", "8f", 0.2353, 0.0759, 0.9399]], "relaxed_in": "r²SCAN", "starting_structure": "a measured one from the Crystallography Open Database"}, "ground_state": {"method": "r²SCAN", "program": "dft", "energy_above_hull_meV_per_atom": 0, "magnetic_order": "none"}, "notes_on_the_results": {"notes": ["The line at 368 cm⁻¹ moves too unevenly on the two sides to have a single slope. Squeezing and stretching give Grüneisen parameters of 0.77 and 0.36. Any other figure for such a line is the mean of the two sides', and counts as no value.", "If it's really a metal, free electrons largely hide the infrared lines.", "A separate calculation of its harmonic spectrum, by frozen waves, found no imaginary mode at its own wavevectors."]}, "run_times": {"this_property": ["r²SCAN relaxation in a fixed cell, 7 runs (14 atoms, 845 k-points): from 24 s (3 steps) to 46 s (4 steps) on 16 vCPUs (AMD EPYC), summing to 3.9 min.", "r²SCAN DFPT Γ-point phonons with their ground state, 3 runs (14 atoms, 845 k-points): 70 to 81 min each on 16 vCPUs (AMD EPYC), summing to 3.7 h.", "Together these used 60 vCPU-hours."]}}